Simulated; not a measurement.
{"fragment": "CNH", "formula": "CHN", "face": "CoAl(110)", "about": "Part of a network of reactions for the thermal atomic layer deposition of CoAl on itself. The slab was cut from the crystal at rev-vdW-DF2's lattice (a = 2.839 Å), and is 6.2 Å thick, with its lowest 50% of atoms held and Al and Co outermost. It's the face that NiAl and RhAl have lowest in rev-vdW-DF2, and its surface energy is 5% above that of CoAl's own lowest, (210), at the middle of the film's range of chemical potentials. In rev-vdW-DF2's tests of this slab with Cl, CO and an adatom, a finer k-mesh than the energies' moved an energy of adsorption by up to 0.02 eV (0.8%), a wider cell (where the site was the same) by 0.006 eV (0.3%), and more held layers by 0.04 eV (1.9%), where the percentages are of those energies' mean size. The clean slab has no moment in rev-vdW-DF2, but r²SCAN+rVV10 has a magnetic state that is 41 meV an atom lower, which isn't used.", "method": "Plane-wave PAW DFT. rev-vdW-DF2 made the structures and vibrations, from starts that learned potentials proposed, and r²SCAN+rVV10, optB88-vdW and RPBE are single points on those structures. optB88-vdW is close kin to rev-vdW-DF2, so their agreement shows little, and RPBE has no dispersion, so it binds large fragments too weakly. A star marks what is adsorbed. Each fragment is alone in its cell on a clean face, where a film that grows is crowded and rough. Energies are electronic, with no zero-point energy unless they say so. The slab is Al32Co32, with its lowest 32 atoms held, in a cell of 0.91 nm² by 22.5 Å, with a dipole correction. Its k-mesh is 2×2 shifted for structures and 3×3 shifted for energies, which are extrapolated from a Gaussian smearing of 0.2 eV. Each energy had a search for lower electronic states. rev-vdW-DF2's also tested for a magnet, and the other methods have spin only where it found one. Free molecules and solids were relaxed in rev-vdW-DF2 too, in cells and meshes of their own, and each method has one cutoff for them and the slab. Atoms count as bonded within 1.22 times the sum of their covalent radii plus 0.1 Å, and hollows of different stacking aren't told apart. Wavenumbers are with the slab held still, so by the reduced mass the stretch of a bond to one of its atoms is too low, by up to about half where that atom is much the lighter.", "search": "The learned potential PET-MAD relaxed 40 starts, which were made by docking it at random sites. It then tried 16 changes to the lowest. Another learned potential relaxed 96 more starts. DFT relaxed 4 of the proposed structures.", "known_errors": ["Against 9 binding energies of H, O and small molecules on Ru, Rh and Ir, derived from measurements, the mean absolute error was 0.33 eV (29% of the mean size) in rev-vdW-DF2, 0.49 (43%) in r²SCAN+rVV10, 0.33 (29%) in optB88-vdW and 0.29 (25%) in RPBE. In rev-vdW-DF2, all of them were too strong. RPBE's error is mostly that of NH₃ and two alkanes, which it binds too weakly or not at all. In rev-vdW-DF2, 7 differences between them of over 0.2 eV (0.61 on average) were 25% off, and 100% had the right sign. So rev-vdW-DF2 missed our pass mark (0.2 eV and 25%, with differences under 50% off and 85% right in sign). Trends between faces are barely tested. No measured case had a halogen, a precursor or a large ligand, or was on Mo or a compound.", "A random 75 early fragments were searched again, about three times as hard and from another seed. In rev-vdW-DF2 that found a state over 0.1 eV lower (3% of a mean formation energy) in 6 of them, by at most 0.8 eV. The larger ones among them had had about 50 to 65 starts on PET-MAD, where later ones have 112."], "first_starts_that_became_something_else_on_PET-MAD": {"CN* + H*": 1}, "formation_energy_eV": {"reaction": "CH4(g) + NH3(g) → CNH* + 3 H2(g)", "rev-vdW-DF2": 1.35, "r²SCAN+rVV10": 1.42, "optB88-vdW": 1.38, "RPBE": 2.01, "range": "0.66 eV, 43% of their mean size (0.07 eV without RPBE)", "signs": "agree"}, "in_rev-vdW-DF2": {"bonded": "C to 2 Al and 2 Co; N to 1 Co", "bonds_to_the_slab_Å": {"C1–Co(s)": [1.75, 2.05], "C1–Al(s)": [2.5, 2.52], "N2–Co(s)": [2.11]}, "own_bonds_Å": {"C1–N2": 1.26, "N2–H3": 1.02}, "bader_charge_e": -0.74, "bader_charges_e": {"C1": 0.09, "N2": -1.26, "H3": 0.43}, "work_function_eV": {"clean": 5.0, "with_it": 4.53}, "d_band_centre_of_the_bonded_atoms_when_clean_eV": -0.72, "largest_move_of_a_slab_atom_Å": 0.15, "wavenumbers_cm-1": "113 192 258 317 435 496 846 1591 3423", "poses_and_their_eV_above_it_on_the_structures_mesh": [["C to 2 Al and 2 Co; N to 1 Co", 0.0], ["C to 1 Co", 0.08], ["C to 2 Al and 2 Co; N to 1 Al and 1 Co", 0.09], ["C to 2 Al and 2 Co", 0.09]], "structure_Å": "C1 0.00 0.00 1.25; N2 -0.53 -0.89 1.98; H3 -1.10 -0.75 2.81; Al(s) -1.83 1.09 -0.08; Al(s) 1.63 -1.36 -0.07; Co(s) -0.92 -1.29 -0.06; Co(s) 0.65 0.92 -0.09"}, "run_times": ["a search for a fragment's poses with the learned potential PET-MAD (67 atoms): 177 s on 16 vCPUs (AMD EPYC).", "relaxations with a learned potential, and not DFT (67 atoms): 11 s on one shared H100.", "rev-vdW-DF2 relaxation of a slab, 5 runs (64 to 67 atoms): 17 to 83 s each on 16 vCPUs (AMD EPYC).", "rev-vdW-DF2 single point on a slab, with a search for lower electronic states, 4 runs (64 to 67 atoms): 11 to 395 s each on 16 vCPUs (AMD EPYC).", "r²SCAN+rVV10 single point on a slab, with a search for lower electronic states, 2 runs (64 to 67 atoms): 62 to 100 s each on 16 vCPUs (AMD EPYC).", "optB88-vdW single point on a slab, with a search for lower electronic states, 2 runs (64 to 67 atoms): 23 to 42 s each on 16 vCPUs (AMD EPYC).", "RPBE single point on a slab, with a search for lower electronic states, 2 runs (64 to 67 atoms): 15 to 36 s each on 16 vCPUs (AMD EPYC, Intel Xeon).", "rev-vdW-DF2 force constants of an adsorbate by finite differences in the DFT code (67 atoms): 226 s on 16 vCPUs (AMD EPYC)."]}